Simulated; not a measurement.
{"series": "Wet etching by H₃PO₄, with 3 further water molecules: Si(OH)–OSiH₃, with OSiH₃ or NHSiH₃ on the centre", "what_changes": "the number of NHSiH₃ groups on the centre", "about": "These values are gathered from the members' own records, and the series may have further members that aren't given here. A pair of members is compared in the methods that have both. The methods disagree on it if two put it in opposite orders, each by more than any stated margin, and it's otherwise too close to tell if one is within that margin. Signs are counted likewise. A percentage is null where the mean size is within the margin. Agreement between methods doesn't show that they're right.", "quantities": [{"quantity": "the free-energy barrier at 25 °C, in kJ/mol, as the largest rise from the separate reactants, their complex or an intermediate", "methods_and_checks": ["Each cluster is a free molecule, whose name gives the bond that breaks after a dash, or as atoms 1 and 2 of its SMILES, and one step's rate isn't a film's etch rate. The functionals' values are def2-TZVPD single points by PySCF 2.15.1, in SMD water unless another continuum is named, on B3LYP-D4's structures, which a learned potential proposed, and with B3LYP-D4's vibrations. Any CCSD(T) is Psi4 1.11's DLPNO, with MP2's correction to the basis limit and ωB97M-V's solvation. The separate reactants are the cluster alone, and the etchant with its waters, each at 1 mol/L but for water, which is pure. Every method's barrier is along the path whose top is the lowest found by ωB97M-V, though it may start from a minimum beside that path, and every method's highest free energy is on that same path, which needn't be the lowest by the other methods. These calculations missed their check against measurements. ωB97M-V's barriers are 13 kJ/mol (17%) off on average for molecules in water, and order 49 of 53 clearly different pairs rightly, but its differences are about as far off as the measured ones are large. Against films' etch rates it's 27 kJ/mol (30%) off for Si, Ge and their compounds, and 44 (54%) too low for metals' oxides. It orders only 24 of 35 clear pairs of films rightly, and wrongly makes nitride faster than silica in dilute HF, and Ge slower than Si in H₂O₂."], "members": [{"member": "Si(OSiH₃)₂(OH)–OSiH₃", "note": "Associative.", "ωB97M-V": 74.6, "PBE0-D3(BJ)": 75.9, "r²SCAN-D4": 74.3, "LC-ωPBE-D3(BJ)": 75.0, "ωB97M-V in C-PCM": 75.4}, {"member": "Si(NHSiH₃)(OSiH₃)(OH)–OSiH₃", "note": "Associative.", "ωB97M-V": 65.9, "PBE0-D3(BJ)": 64.4, "r²SCAN-D4": 62.3, "LC-ωPBE-D3(BJ)": 69.7, "ωB97M-V in C-PCM": 68.7}, {"member": "Si(NHSiH₃)₂(OH)–OSiH₃", "note": "Associative.", "ωB97M-V": 59.5, "PBE0-D3(BJ)": 63.9, "r²SCAN-D4": 57.8, "LC-ωPBE-D3(BJ)": 59.8, "ωB97M-V in C-PCM": 71.6}], "agreement": {"margin": 4.0, "all methods": {"on_each_member's_sign": {"agree": 3, "disagree": 0}, "on_each_pair's_order": {"agree": 1, "disagree": 0, "too_close_to_tell": 2}}, "PBE0-D3(BJ) against ωB97M-V": {"on_each_member's_sign": {"agree": 3, "disagree": 0}, "on_each_pair's_order": {"agree": 2, "disagree": 0, "too_close_to_tell": 1}, "mean_difference": 1.4, "mean_absolute_difference_as_percent_of_the_mean_size": 3.6, "mean_absolute_difference_in_changes_between_members_as_percent_of_their_mean_size": 39.1}, "r²SCAN-D4 against ωB97M-V": {"on_each_member's_sign": {"agree": 3, "disagree": 0}, "on_each_pair's_order": {"agree": 3, "disagree": 0}, "mean_difference": -1.87, "mean_absolute_difference_as_percent_of_the_mean_size": 2.8, "mean_absolute_difference_in_changes_between_members_as_percent_of_their_mean_size": 21.9}, "LC-ωPBE-D3(BJ) against ωB97M-V": {"on_each_member's_sign": {"agree": 3, "disagree": 0}, "on_each_pair's_order": {"agree": 3, "disagree": 0}, "mean_difference": 1.5, "mean_absolute_difference_as_percent_of_the_mean_size": 2.2, "mean_absolute_difference_in_changes_between_members_as_percent_of_their_mean_size": 23.2}, "ωB97M-V in C-PCM against ωB97M-V": {"on_each_member's_sign": {"agree": 3, "disagree": 0}, "on_each_pair's_order": {"agree": 1, "disagree": 0, "too_close_to_tell": 2}, "mean_difference": 5.23, "mean_absolute_difference_as_percent_of_the_mean_size": 7.9, "mean_absolute_difference_in_changes_between_members_as_percent_of_their_mean_size": 74.8}}}, {"quantity": "the path's highest free energy above the separate reactants at 25 °C, in kJ/mol", "methods_and_checks": ["Each cluster is a free molecule, whose name gives the bond that breaks after a dash, or as atoms 1 and 2 of its SMILES, and one step's rate isn't a film's etch rate. The functionals' values are def2-TZVPD single points by PySCF 2.15.1, in SMD water unless another continuum is named, on B3LYP-D4's structures, which a learned potential proposed, and with B3LYP-D4's vibrations. Any CCSD(T) is Psi4 1.11's DLPNO, with MP2's correction to the basis limit and ωB97M-V's solvation. The separate reactants are the cluster alone, and the etchant with its waters, each at 1 mol/L but for water, which is pure. Every method's barrier is along the path whose top is the lowest found by ωB97M-V, though it may start from a minimum beside that path, and every method's highest free energy is on that same path, which needn't be the lowest by the other methods. These calculations missed their check against measurements. ωB97M-V's barriers are 13 kJ/mol (17%) off on average for molecules in water, and order 49 of 53 clearly different pairs rightly, but its differences are about as far off as the measured ones are large. Against films' etch rates it's 27 kJ/mol (30%) off for Si, Ge and their compounds, and 44 (54%) too low for metals' oxides. It orders only 24 of 35 clear pairs of films rightly, and wrongly makes nitride faster than silica in dilute HF, and Ge slower than Si in H₂O₂."], "members": [{"member": "Si(OSiH₃)₂(OH)–OSiH₃", "ωB97M-V": 74.6, "PBE0-D3(BJ)": 75.9, "r²SCAN-D4": 74.3, "LC-ωPBE-D3(BJ)": 75.0, "ωB97M-V in C-PCM": 75.4}, {"member": "Si(NHSiH₃)(OSiH₃)(OH)–OSiH₃", "ωB97M-V": 65.9, "PBE0-D3(BJ)": 64.4, "r²SCAN-D4": 61.9, "LC-ωPBE-D3(BJ)": 65.2, "ωB97M-V in C-PCM": 68.7}, {"member": "Si(NHSiH₃)₂(OH)–OSiH₃", "ωB97M-V": 59.5, "PBE0-D3(BJ)": 63.9, "r²SCAN-D4": 57.2, "LC-ωPBE-D3(BJ)": 55.5, "ωB97M-V in C-PCM": 71.6}], "agreement": {"margin": 4.0, "all methods": {"on_each_member's_sign": {"agree": 3, "disagree": 0}, "on_each_pair's_order": {"agree": 1, "disagree": 0, "too_close_to_tell": 2}}, "PBE0-D3(BJ) against ωB97M-V": {"on_each_member's_sign": {"agree": 3, "disagree": 0}, "on_each_pair's_order": {"agree": 2, "disagree": 0, "too_close_to_tell": 1}, "mean_difference": 1.4, "mean_absolute_difference_as_percent_of_the_mean_size": 3.6, "mean_absolute_difference_in_changes_between_members_as_percent_of_their_mean_size": 39.1}, "r²SCAN-D4 against ωB97M-V": {"on_each_member's_sign": {"agree": 3, "disagree": 0}, "on_each_pair's_order": {"agree": 3, "disagree": 0}, "mean_difference": -2.2, "mean_absolute_difference_as_percent_of_the_mean_size": 3.3, "mean_absolute_difference_in_changes_between_members_as_percent_of_their_mean_size": 24.5}, "LC-ωPBE-D3(BJ) against ωB97M-V": {"on_each_member's_sign": {"agree": 3, "disagree": 0}, "on_each_pair's_order": {"agree": 3, "disagree": 0}, "mean_difference": -1.43, "mean_absolute_difference_as_percent_of_the_mean_size": 2.6, "mean_absolute_difference_in_changes_between_members_as_percent_of_their_mean_size": 29.1}, "ωB97M-V in C-PCM against ωB97M-V": {"on_each_member's_sign": {"agree": 3, "disagree": 0}, "on_each_pair's_order": {"agree": 1, "disagree": 0, "too_close_to_tell": 2}, "mean_difference": 5.23, "mean_absolute_difference_as_percent_of_the_mean_size": 7.9, "mean_absolute_difference_in_changes_between_members_as_percent_of_their_mean_size": 74.8}}}, {"quantity": "the free energy of the whole reaction with the neutral reagent, between separate molecules with no explicit water at 25 °C, in kJ/mol", "methods_and_checks": ["Each cluster is a free molecule, whose name gives the bond that breaks after a dash, or as atoms 1 and 2 of its SMILES, and one step's rate isn't a film's etch rate. The functionals' values are def2-TZVPD single points by PySCF 2.15.1, in SMD water unless another continuum is named, on B3LYP-D4's structures, which a learned potential proposed, and with B3LYP-D4's vibrations. Any CCSD(T) is Psi4 1.11's DLPNO, with MP2's correction to the basis limit and ωB97M-V's solvation. The separate reactants are the cluster alone, and the etchant with its waters, each at 1 mol/L but for water, which is pure.", "Against eight measured equilibria, ωB97M-V's net reactions are 28 kJ/mol (109%) too favourable for the four in which HF replaces a borate's OH, and 6 (47%) off on average for the rest."], "members": [{"member": "Si(OSiH₃)₂(OH)–OSiH₃", "ωB97M-V": 7.9, "PBE0-D3(BJ)": 8.6, "r²SCAN-D4": 9.6, "LC-ωPBE-D3(BJ)": 6.5, "CCSD(T)": 9.9, "ωB97M-V in C-PCM": 12.2}, {"member": "Si(NHSiH₃)(OSiH₃)(OH)–OSiH₃", "ωB97M-V": 7.5, "PBE0-D3(BJ)": 8.6, "r²SCAN-D4": 9.8, "LC-ωPBE-D3(BJ)": 6.2, "CCSD(T)": 10.0, "ωB97M-V in C-PCM": 12.6}, {"member": "Si(NHSiH₃)₂(OH)–OSiH₃", "ωB97M-V": 4.5, "PBE0-D3(BJ)": 3.9, "r²SCAN-D4": 5.9, "LC-ωPBE-D3(BJ)": 2.4, "CCSD(T)": 6.2, "ωB97M-V in C-PCM": 9.8}], "agreement": {"margin": 4.0, "all methods": {"on_each_member's_sign": {"agree": 2, "disagree": 0, "too_close_to_tell": 1}, "on_each_pair's_order": {"agree": 0, "disagree": 0, "too_close_to_tell": 3}}, "PBE0-D3(BJ) against ωB97M-V": {"on_each_member's_sign": {"agree": 2, "disagree": 0, "too_close_to_tell": 1}, "on_each_pair's_order": {"agree": 0, "disagree": 0, "too_close_to_tell": 3}, "mean_difference": 0.4, "mean_absolute_difference_as_percent_of_the_mean_size": 12.1, "mean_absolute_difference_in_changes_between_members_as_percent_of_their_mean_size": null}, "r²SCAN-D4 against ωB97M-V": {"on_each_member's_sign": {"agree": 3, "disagree": 0}, "on_each_pair's_order": {"agree": 0, "disagree": 0, "too_close_to_tell": 3}, "mean_difference": 1.8, "mean_absolute_difference_as_percent_of_the_mean_size": 27.1, "mean_absolute_difference_in_changes_between_members_as_percent_of_their_mean_size": null}, "LC-ωPBE-D3(BJ) against ωB97M-V": {"on_each_member's_sign": {"agree": 2, "disagree": 0, "too_close_to_tell": 1}, "on_each_pair's_order": {"agree": 0, "disagree": 0, "too_close_to_tell": 3}, "mean_difference": -1.6, "mean_absolute_difference_as_percent_of_the_mean_size": 24.1, "mean_absolute_difference_in_changes_between_members_as_percent_of_their_mean_size": null}, "CCSD(T) against ωB97M-V": {"on_each_member's_sign": {"agree": 3, "disagree": 0}, "on_each_pair's_order": {"agree": 0, "disagree": 0, "too_close_to_tell": 3}, "mean_difference": 2.07, "mean_absolute_difference_as_percent_of_the_mean_size": 31.2, "mean_absolute_difference_in_changes_between_members_as_percent_of_their_mean_size": null}, "ωB97M-V in C-PCM against ωB97M-V": {"on_each_member's_sign": {"agree": 3, "disagree": 0}, "on_each_pair's_order": {"agree": 0, "disagree": 0, "too_close_to_tell": 3}, "mean_difference": 4.9, "mean_absolute_difference_as_percent_of_the_mean_size": 73.9, "mean_absolute_difference_in_changes_between_members_as_percent_of_their_mean_size": null}}}]}